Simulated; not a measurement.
{"material": "amorphous Pr₂Zr₂O₇ on GaN", "family": "amorphous insulators on GaN and silicon carbide", "design": {"channel": "GaN", "host": "Zr", "guest": "Pr", "share": 0.5, "nitrogen": 0}, "what": "band alignment of amorphous Pr₂Zr₂O₇ on GaN(0001)", "method": "The line-up is the mean of 10 stacks in r²SCAN, and the insulator's edges are the median of 6 vibrating cells in dielectric-dependent PBE0. All were quenched with the learned potential PET-MAD. The channel's edges are HSE06's, with spin–orbit coupling. The code is our DFT code, but for the channel's lattice and spin–orbit shift and the permittivity, which are VASP's. The interfaces are abrupt, with no interlayer. A stack has a gap if r²SCAN gives it over 0.3 eV at its one k-point. The others are averaged in, and the barriers are unsound if they are the majority. The optical permittivity is from r²SCAN in VASP.", "check_against_measurements": {"summary": "Barriers for holes were compared with 18 photoemission values from three groups, mostly of simple oxides on GaN. A change of insulator within one group's values was 0.63 eV off, against 1.03 eV for predicting no change, but among the metal oxides alone it was hardly better than predicting no change. Barriers for electrons failed the same check (1.6 eV off, no better than no change), and oxynitrides, the interface's own dipole and the other properties are unchecked.", "properties": {"barrier for holes": {"bar": "missed, with an error in a change of 0.63 eV, where 0.5 was allowed and predicting no change gives 1.03", "least_change_taken_as_resolved": "0.65 eV"}}, "failed": {"barrier for electrons": "an error in a change of 1.63 eV, against a bar of 0.50 and 1.60 for predicting no change"}}, "known_limit": "Against 12 measured cases on GaN and SiC, ten of this method's conduction edges were within about 0.8 eV, as often high as low. MgO's was about 3 eV too low, and that of an oxide of Al and Ti 1.5 eV too high. So a change in the barrier for electrons between insulators was no better than predicting none. Where our DFT code holds a lanthanide's 4f shell in the core, it uses pslibrary's PAW files with an added f projector. That projector was set by agreement with VASP, so a repeat in VASP isn't wholly independent.", "caveats": ["The learned potential treated Pr as La. DFT has Pr with its 4f shell in the core, so the edges leave out any 4f levels.", "By our own rule, a cell is partly crystallised if its cations' strongest Bragg peak is over half a perfect crystal's. Glassy ones have 0.15 to 0.4 of it, and some lie between.", "The hybrid's gaps of these glasses can miss those of real films by about 2 eV either way. Silica's is 9.9 eV against a measured 8.9 (Afanas'ev and Stesmans, 2000), and MgO's barriers on GaN are 2.3 eV for holes and 0.1 for electrons, against a measured 1.2 and 2.8 (Supardan and colleagues, 2019)."], "against_photoemission": "This very pair wasn't compared. In the check's ZrO₂ on GaN, the insulator's conduction edge over the channel's valence edge is 0.32 eV below one group's measured value, and the barrier for holes is 0.75 eV above one group's measured value. This design may miss by another amount.", "percent_of_stacks_with_a_gap": 100.0, "channel_gap_ev": 3.154, "values": {"electron_barrier_ev": 1.675, "hole_barrier_ev": 0.726, "insulator_gap_ev": 5.555, "density_g_cm3": 5.967, "optical_permittivity": 4.306}, "standard_errors_of_sampling": {"electron_barrier_ev": 0.088, "hole_barrier_ev": 0.059, "insulator_gap_ev": 0.083, "density_g_cm3": 0.056, "optical_permittivity": 0.048}, "partly_crystallised_but_counted_with_the_rest": {"stacks": "0 of 10", "cells_of_the_glass": "1 of 6"}, "definitions": "The barrier for holes is the channel's valence edge less the insulator's, and that for electrons is the insulator's conduction edge less the channel's. By our own rule, the glass's valence edge passes over one filled level for every 20 anions, which in oxides usually puts it 0.2 to 0.7 eV under the highest, and with nitrogen can put it further. Its conduction edge passes over up to as many empty levels that are spread over fewer than ten atoms.", "run_times": ["r²SCAN and HSE06 on the channel's crystal in our DFT code (4 atoms): 11 s on 16 vCPUs (Intel Xeon).", "melt, quench and vibrations of the glass with PET-MAD, 6 runs (99 atoms): 1,091 to 2,233 s each on 4 vCPUs (AMD EPYC, Intel Xeon).", "r²SCAN relaxation of the glass in our DFT code, 6 runs (99 atoms): 152 to 2,165 s each on 16 vCPUs (AMD EPYC, Intel Xeon).", "levels of the glass in our DFT code, once with HSE06 and twice with dielectric-dependent PBE0, 6 runs (99 atoms): 219 to 411 s each on 16 vCPUs (AMD EPYC, Intel Xeon).", "melt and quench of the insulator on the channel with PET-MAD, 10 runs (276 atoms): 781 to 1,688 s each on 16 vCPUs (AMD EPYC, Intel Xeon).", "r²SCAN relaxation of the stack in our DFT code, 10 runs (366 atoms): 425 to 1,425 s each on 16 vCPUs (Intel Xeon)."]}